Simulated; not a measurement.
{"formula": "As2Se2S", "space_group": "R-3m", "property": "refractive index and optical absorption", "method": {"name": "r²SCAN+rVV10 by independent particles, moved to HSE06's gap, without excitons, local fields, phonons or spin–orbit coupling", "program": "dft", "known_error": "In our tests on 54 crystals with direct gaps over 1.2 eV, it missed the refractive index measured below the gap by 3% on average, while Abbe numbers were about a quarter too high, and absorption near the edge was often only half the measured."}, "notes": ["Local fields would lower the index and the absorption most for light polarised perpendicular to its layers. In our tests on four layered semiconductors, that index less the one within the layers was 0.2 to 0.6 too high, so a large birefringence may be half the real one, and a small one many times too small or of the wrong sign."], "caution": "Some of these results are doubtful; see the notes after them.", "structure": {"cell": {"a": 3.718, "c": 27.741}, "sites": [["As", "6c", 0, 0, 0.3924], ["Se", "6c", 0, 0, 0.2212], ["S", "3a", 0, 0, 0]], "relaxed_in": "r²SCAN+rVV10", "starting_structure": "a calculated one from the Alexandria database"}, "values": {"refractive_index_at_long_wavelengths": 5.01, "electronic_permittivity": 25.1, "refractive_index_at_589_nm": 6.59, "refractive_index_at_589_nm_by_polarisation": {"across c": 7.14, "along c": 5.6}, "birefringence_at_long_wavelengths": 0.717, "birefringence_at_589_nm": 1.544, "abbe_number": null, "onset_of_direct_absorption_at_1_per_μm_eV": 1.07, "onset_above_band_gap_eV": 0.21, "onset_of_direct_absorption_at_10_per_μm_eV": 1.39, "direct_absorption_at_589_nm_per_μm": 63, "efficiency_of_an_ideal_solar_cell_0.5_μm_thick_by_direct_absorption_percent": 24.7}, "measured": ["Measured on As40S20Se40 (amorphous): refractive index 2.7 (at 1550 nm)."], "ground_state": {"method": "r²SCAN+rVV10", "program": "dft", "energy_above_hull_meV_per_atom": 44, "magnetic_order": "none"}, "notes_on_the_results": {"notes": ["Every transition is moved up by 0.25 eV, which makes the least direct gap 0.86 eV, as in HSE06. That is also its band gap.", "The transition across r²SCAN+rVV10's least direct gap, at Γ, is weak: its Kane energy 2|p|²/m is 0.66 eV, as a mean over polarisations (0.00 across c and 2.0 along c). The first transition at that point whose mean Kane energy is 1 eV or more lies 0.37 eV higher.", "The polarisations' onsets lie close together: their spread, from where one reaches 1 per μm to where all do, is 0.07 eV.", "Up to 8 eV, the mean ε₂, smoothed, has peaks of 35 at 2.2 eV, 46 at 3.0 eV and 2.6 at 7.4 eV.", "Light of 589 nm lies above the direct gap, so the index there is the real part of a complex one, which we haven't tested and which can change fast with the wavelength. The mean index doesn't rise from 656 nm to 486, where it is 5.95 and 5.38, so it has no Abbe number.", "Sunlight (AM1.5G) offers 52.1 mA/cm² above the band gap of 0.86 eV, of which a film 500 nm thick on a mirror, with no reflection at its front, absorbs 46.9. With only the radiative loss of a perfect absorber with that gap, a film's efficiency would be 24.7%.", "Spin–orbit coupling, which is left out, narrows the band gap by 0.07 eV, and may move the onsets by as much.", "The onsets share the error of HSE06's gap. In our tests on 27 semiconductors to which it gave under 1 eV, HSE06 missed the measured gap by 0.2 eV on average.", "The remaining notes are on the crystal's structure and ground state.", "The crystal lies 44 meV per atom above another structure of this formula, one from our own calculations in space group P1.", "At its size, the gap in r²SCAN+rVV10 is typically 20 to 40% too narrow, by our tests, and can be under half the real one."]}, "run_times": {"this_property": ["HSE06 single point with band energies (5 atoms, 147 k-points, bands at 5 k-points): 45 s on 16 vCPUs (Intel Xeon).", "r²SCAN+rVV10 single point with independent-particle optics, 2 runs (5 atoms, 432 k-points): 17 s (1 k-point for the optics, 8 empty bands) and 8.3 min (22 empty bands) on 4 vCPUs (Intel Xeon).", "Together these used 46 vCPU-minutes."]}}